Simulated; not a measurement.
{"reaction": "[Zn(H₂O)₆]²⁺ + C₅H₇O₂⁻ ⇌ [Zn(C₅H₇O₂)(H₂O)₄]⁺ + 2 H₂O", "what": "Binding of C₅H₇O₂⁻, to give Zn(II) with 1 × acetylacetonate, at a net charge of +1", "ligand": {"name": "acetylacetonate", "as_a_neutral_molecule": "C₅H₈O₂", "SMILES_without_its_movable_protons,_and_with_its_donors_numbered": "CC(=[O:1])[CH-:3]C(C)=[O:2]"}, "about": "An equilibrium in water at 25 °C and infinite dilution, of the sort that decides what wet etches, cleans and polishes dissolve and keep in solution. A complex here has one central atom, and is given in its lowest form found, with whatever number of bound waters that has. Ions and ligands are crossed to fill series, so many of these species would really precipitate, polymerise or react further, or form too slowly to be seen, and none of that is considered.", "series": ["Binding of C₅H₇O₂⁻, to give M(II) with 1 × acetylacetonate, at a net charge of +1", "Binding of L, with a charge of −1, to give Zn(II) with 1 × L, at a net charge of +1", "Binding of C₅H₇O₂⁻, to give Zn(II) with n × acetylacetonate, at a net charge of +2 − n"], "method": {"solvent": "There are two models of the water, both inside a continuum. The fuller one gives each solute 12 explicit outer waters, beyond any that are bound to its centre. The other has no outer waters. The continuum has no hydrogen bonds, and hydrates small or highly charged ions too weakly, so without outer waters a reaction that neutralises charge is often too favourable by many powers of ten.", "structures": "The learned potential OrbMol-v2, with a cheap continuum and corrections from DFT, searched the number of bound waters, the donors, the protons' places, the shape and the conformation. The lowest forms were then relaxed in B3LYP-D4 by PySCF, in C-PCM water with SMD's radii, with def2-SVP on H to F, def2-TZVP on heavier atoms (less the main groups' f functions), and diffuse functions on N, chalcogens and halogens. They were ranked by their free energy in ωB97M-V, the main method, less 8 kJ/mol for each bound water, which is our estimate of its gain from outer waters. The lowest was given outer waters, as were any close second and any likely form with one or two more bound waters, which may last only among outer ones. The lowest of those was then taken, by that method and the potential's vibrations, or by DFT's own where those were in doubt. It's used in every method. The model with no outer waters uses the form from which that cluster was begun, which needn't be its own lowest. Except under its clusters, a species is described below as it is with no outer waters.", "outer_waters": "The learned potential searched about 250 arrangements of the outer waters on that form, and B3LYP-D4 relaxed the whole of the likeliest cluster in which the solute keeps its protons and ligands. Its vibrations are from one-sided differences of DFT's forces, less the potential's estimate of their anharmonic error. A solute X has the chemical potential of X(H₂O)₁₂, less that of (H₂O)₁₂ at a twelfth of the liquid's concentration. One minimum so stands for the liquid's many arrangements. Bound waters may come off as it relaxes, which leaves more than 12 outer ones, and those further ones are subtracted at water's own chemical potential. The solute's conformation isn't searched again among the waters, so it may keep an inner hydrogen bond that they would really open. A free ligand, or an ion with only water's ligands, usually has the mean of two or three independent searches. Any CCSD(T) value with outer waters is ωB97M-V's, plus what CCSD(T) changes in the reaction without them, in which each proton is for this counted as H₃O⁺ less H₂O. There is none if a species has another form among the waters.", "free_energies": "All methods share the terms for nuclear motion: a rigid rotor with B3LYP-D4's unscaled harmonic vibrations, from differences of its forces, with Grimme's free-rotor entropy for modes under about 100 cm⁻¹. Small imaginary wavenumbers, which waters' nearly free turns often give, count as real. The terms include the spin's multiplicity and the symmetry number, which for a complex and its clusters is that of its donors on the nearest ideal polyhedron, halved if it's chiral and its ligand isn't. A linear complex has the whole molecule's, if that is larger. Other forms, conformers and orbital degeneracy aren't counted. Solutes are at 1 mol/L, and water is the pure liquid.", "energies": "Final energies are single points by PySCF, in the def2-TZVPD basis with density fitting, in SMD's continuum of water at 25 °C, with SMD18's radii for Br and I and at least 2 Å for each metal. Elements past Kr have def2's scalar-relativistic core potentials, and there is no other relativity, no spin–orbit coupling and no counterpoise correction. The second continuum is C-PCM, with 1.2 times the van der Waals radii (1.32 Å for H, and at least 2.4 Å for metals) and no surface tensions. The values in a vacuum are on the same structures. There most ions with two or more negative charges don't bind their last electrons, which only the basis holds in. CCSD(T) is a composite estimate of its basis limit in a vacuum, with ωB97M-V's solvation energy added: Hartree–Fock in quadruple zeta, MP2's correlation extrapolated from triple and quadruple zeta (both by PySCF), and Psi4's DLPNO-CCSD(T) less its local MP2 in triple zeta, with its normal cut-offs, but for a tight one on pairs and looser ones on triples. The bases are jun-cc-pV(n+d)Z for H, B to F and Al to Cl, cc-pwCVnZ for the d block, and aug-cc-pwCVnZ less its highest diffuse shell for the heavier p block, with core potentials from Cu on. The d block's outer cores and the heavier p block's d shells are correlated, and other cores are frozen. On 14 small reactions of ours, the local approximation was 0.014 eV (0.6% of their mean size) from canonical CCSD(T) on average, and at most 0.04 eV (3%), and bound every complex a little too weakly.", "water": "With outer waters, a water molecule's chemical potential is the step from (H₂O)₁₂ to (H₂O)₁₃, by the means of about 16 searches of each. Without them, it's that of one molecule in the continuum, at 55.34 mol/L.", "properties": "Charges, spins and Wiberg's bond orders are of ωB97M-V's orbitals in SMD, in intrinsic atomic orbitals that are built on the free atoms' Hartree–Fock orbitals. The frontier levels are that calculation's too, where the lowest empty one is often a diffuse state, and the dipole is about the centre of mass.", "tests": "Of 464 species that were searched again with twice the starts, 13 came out over 14 kJ/mol lower with outer waters, which is 2.5 powers of ten in a constant, and 13 as much higher. The largest fall was 25 kJ/mol. Of 925 searches of outer waters on ions that had several, 1 ended over 25 kJ/mol above their middle one, or the lower of two. Such a stray is left out, but wouldn't be noticed in a complex with a ligand, which nearly always has only one. In 189 reactions with no outer waters, ωB97M-V/def2-QZVPPD was 2.9 kJ/mol from the main method on average (4.2% of their free energies' mean size). In 189 reactions with no outer waters, ωB97M-V by Psi4 was 0.9 kJ/mol from the main method on average (1.3% of their free energies' mean size).", "runs": "The runs below include those on rival forms, whose warnings needn't apply to the forms that are used."}, "results": [{"model": "with 12 outer waters", "equation": "[Zn(H₂O)₆]²⁺ + C₅H₇O₂⁻ ⇌ [Zn(C₅H₇O₂)(H₂O)₄]⁺ + 2 H₂O", "known_error": "Against 553 binding constants that were measured, or follow from measured constants, ωB97M-V's values with 12 outer waters were 2.5 powers of ten off on average (50% of their mean size), with a mean error of +1.8. The other methods' average misses were: PBE0-D3(BJ) 3.3, r²SCAN-D4 2.9, CCSD(T) 2.5 (on 131). Between like-charged cases that differ only in the ion or the ligand, the 2741 changes were off by 67% of their measured mean size, and 92% of the 1754 of a power of ten or more had the right sign. Within one oxidation state, the 2708 changes were off by 67% of their measured mean size, and 92% of the 1736 of a power of ten or more had the right sign. The check of ωB97M-V, whose marks were 2 powers of ten, 50% and 85%, was missed. For the 172 with a ligand that we class, like this one, as binding by two donors, the mean error was +2.3, with a standard deviation of 1.8. For the 137 with this case's charges, the mean error was +1.3, with a standard deviation of 2.0. For the 45 with this ion, the mean error was +2.7, with a standard deviation of 2.1. For the 27 with this ligand, the mean error was +2.8, with a standard deviation of 1.5.", "scatter": "Independent searches of one solute's outer waters scatter by about 6 kJ/mol, which here is a standard deviation of about 1.3 in the value.", "log₁₀ K of binding": {"ωB97M-V": 8.5, "PBE0-D3(BJ)": 9.7, "r²SCAN-D4": 8.7, "CCSD(T)": 8.8}, "agreement": "The 4 methods agree in sign, and span 1.2, or 14% of ωB97M-V's value. They share the structures and the model of the water, whose errors aren't in that spread."}, {"model": "with no outer waters", "equation": "[Zn(H₂O)₆]²⁺ + C₅H₇O₂⁻ ⇌ [Zn(C₅H₇O₂)(H₂O)₄]⁺ + 2 H₂O", "known_error": "Against 553 binding constants that were measured, or follow from measured constants, ωB97M-V's values with no outer waters were 9.3 powers of ten off on average (185% of their mean size), with a mean error of +9.3. The other methods' average misses were: PBE0-D3(BJ) 10.0, r²SCAN-D4 10.1, LC-ωPBE-D3(BJ) 10.4, CCSD(T) 9.1 (on 188). Between like-charged cases that differ only in the ion or the ligand, the 2741 changes were off by 121% of their measured mean size, and 93% of the 1754 of a power of ten or more had the right sign. Within one oxidation state, the 2708 changes were off by 120% of their measured mean size, and 93% of the 1736 of a power of ten or more had the right sign. The check of ωB97M-V, whose marks were 2 powers of ten, 50% and 85%, was missed. For the 172 with a ligand that we class, like this one, as binding by two donors, the mean error was +9.8, with a standard deviation of 4.6. For the 137 with this case's charges, the mean error was +7.7, with a standard deviation of 4.2. For the 45 with this ion, the mean error was +8.0, with a standard deviation of 5.3. For the 27 with this ligand, the mean error was +10.1, with a standard deviation of 3.0.", "log₁₀ K of binding": {"ωB97M-V": 14.0, "PBE0-D3(BJ)": 13.8, "r²SCAN-D4": 13.8, "LC-ωPBE-D3(BJ)": 14.6, "CCSD(T)": 14.4}, "agreement": "The 5 methods agree in sign, and span 0.8, or 6% of ωB97M-V's value. They share the structures and the model of the water, whose errors aren't in that spread.", "in_another_continuum": {"ωB97M-V in C-PCM": 18.5}}], "free_energy's_parts_kJ_per_mol": {"ωB97M-V energy in a vacuum": -882.0, "ωB97M-V SMD solvation": 811.4, "B3LYP-D4 nuclear motion, with spin and symmetry": -9.4, "total with no outer waters": -80.0, "ωB97M-V change to the model with outer waters": 31.5, "total with 12 outer waters": -48.5}, "species": [{"species": "[Zn(H₂O)₆]²⁺", "spin": "singlet", "coordination_number": 6, "shape": "octahedral", "bonds_to_the_centre": [{"donor": "H₂O", "B3LYP-D4_lengths_Å": [2.12, 2.12, 2.121, 2.125, 2.128, 2.128], "ωB97M-V_bond_orders": [0.11, 0.11, 0.11, 0.11, 0.11, 0.11]}], "ωB97M-V_charges_e": {"Zn": 1.58, "H₂O, on average": 0.07}, "most_positive_proton": {"on": "O", "ωB97M-V_charge_e": 0.436, "B3LYP-D4_bond_length_Å": 0.971}, "ωB97M-V_levels_eV": {"highest filled": -12.048, "lowest empty": 0.319}, "ωB97M-V_dipole_D": 6.14, "ωB97M-V_SMD_solvation_energy_kJ_per_mol": -912.2, "CCSD_T1_diagnostic": 0.0096, "B3LYP-D4_zero_point_energy_kJ_per_mol": 382.4, "B3LYP-D4_symmetric_stretch_of_the_bonds_to_the_centre_cm⁻¹": 347, "symmetry_number": 24, "searched": {"relaxations by the learned potential": 264, "constitutions ranked by DFT": 9, "forms that DFT began to relax": 6}, "other_forms": [{"form": "[Zn(H₂O)₅]²⁺", "spin": "singlet", "shape": "trigonal bipyramidal", "donors": {"H₂O": 5}, "free_energy_above_it_with_no_outer_waters_kJ_per_mol": {"ωB97M-V": 15.4, "PBE0-D3(BJ)": 12.4, "r²SCAN-D4": 18.5, "LC-ωPBE-D3(BJ)": 10.0}}], "its_clusters_with_outer_waters": [{"hydrogen_bonds_given_to_the_outer_waters": 12, "hydrogen_bonds_taken_from_them": 5, "ωB97M-V_charge_on_them_e": 0.56, "B3LYP-D4_bonds_to_the_centre_Å": {"H₂O": [2.102, 2.126, 2.15, 2.161, 2.169, 2.171]}, "ωB97M-V_chemical_potential_less_that_with_no_outer_waters_kJ_per_mol": -14.2}, {"hydrogen_bonds_given_to_the_outer_waters": 12, "hydrogen_bonds_taken_from_them": 5, "ωB97M-V_charge_on_them_e": 0.54, "B3LYP-D4_bonds_to_the_centre_Å": {"H₂O": [2.125, 2.137, 2.139, 2.141, 2.162, 2.184]}, "ωB97M-V_chemical_potential_less_that_with_no_outer_waters_kJ_per_mol": -15.3}, {"hydrogen_bonds_given_to_the_outer_waters": 11, "hydrogen_bonds_taken_from_them": 4, "ωB97M-V_charge_on_them_e": 0.56, "B3LYP-D4_bonds_to_the_centre_Å": {"H₂O": [2.119, 2.123, 2.126, 2.138, 2.162, 2.198]}, "ωB97M-V_chemical_potential_less_that_with_no_outer_waters_kJ_per_mol": -17.9}]}, {"species": "C₅H₇O₂⁻", "spin": "singlet", "ωB97M-V_most_negative_donor's_charge_e": -0.73, "ωB97M-V_levels_eV": {"highest filled": -7.917, "lowest empty": 1.159}, "ωB97M-V_dipole_D": 3.38, "ωB97M-V_SMD_solvation_energy_kJ_per_mol": -252.1, "CCSD_T1_diagnostic": 0.0166, "B3LYP-D4_zero_point_energy_kJ_per_mol": 285.4, "symmetry_number": 1, "searched": {"relaxations by the learned potential": 176, "constitutions ranked by DFT": 1, "forms that DFT began to relax": 3}, "its_clusters_with_outer_waters": [{"hydrogen_bonds_given_to_the_outer_waters": 0, "hydrogen_bonds_taken_from_them": 6, "ωB97M-V_charge_on_them_e": -0.41, "ωB97M-V_chemical_potential_less_that_with_no_outer_waters_kJ_per_mol": -14.3}, {"hydrogen_bonds_given_to_the_outer_waters": 0, "hydrogen_bonds_taken_from_them": 5, "ωB97M-V_charge_on_them_e": -0.37, "ωB97M-V_chemical_potential_less_that_with_no_outer_waters_kJ_per_mol": -11.1}, {"hydrogen_bonds_given_to_the_outer_waters": 0, "hydrogen_bonds_taken_from_them": 5, "ωB97M-V_charge_on_them_e": -0.37, "ωB97M-V_chemical_potential_less_that_with_no_outer_waters_kJ_per_mol": -7.1}]}, {"species": "[Zn(C₅H₇O₂)(H₂O)₄]⁺", "spin": "singlet", "coordination_number": 6, "shape": "octahedral", "opposite_each_other": ["H₂O and H₂O", "H₂O and carbonyl O of C₅H₇O₂", "H₂O and carbonyl O of C₅H₇O₂"], "bonds_to_the_centre": [{"donor": "carbonyl O of C₅H₇O₂", "B3LYP-D4_lengths_Å": [2.027, 2.031], "ωB97M-V_bond_orders": [0.14, 0.14]}, {"donor": "H₂O", "B3LYP-D4_lengths_Å": [2.148, 2.156, 2.181, 2.188], "ωB97M-V_bond_orders": [0.1, 0.1, 0.09, 0.09]}], "ωB97M-V_charges_e": {"Zn": 1.56, "C₅H₇O₂": -0.81, "H₂O, on average": 0.06}, "most_positive_proton": {"on": "O", "ωB97M-V_charge_e": 0.433, "B3LYP-D4_bond_length_Å": 0.971}, "ωB97M-V_levels_eV": {"highest filled": -8.77, "lowest empty": 0.451}, "ωB97M-V_dipole_D": 7.46, "ωB97M-V_SMD_solvation_energy_kJ_per_mol": -291.3, "CCSD_T1_diagnostic": 0.0131, "B3LYP-D4_zero_point_energy_kJ_per_mol": 545.4, "symmetry_number": 2, "searched": {"relaxations by the learned potential": 660, "constitutions ranked by DFT": 65, "forms that DFT began to relax": 11}, "other_forms": [{"form": "[Zn(C₅H₇O₂)(H₂O)₃]⁺", "spin": "singlet", "shape": "trigonal bipyramidal", "donors": {"carbonyl O of C₅H₇O₂": 2, "H₂O": 3}, "free_energy_above_it_with_no_outer_waters_kJ_per_mol": {"ωB97M-V": 5.1, "PBE0-D3(BJ)": 1.3, "r²SCAN-D4": 7.4, "LC-ωPBE-D3(BJ)": -0.8}}], "B3LYP-D4_harmonic_wavenumbers_cm⁻¹": "72i 42i 30 48 61 72 79 92 98 107 109 116 128 135 148 157 167 189 200 219 258 269 279 315 379 388 405 416 429 432 508 521 534 554 568 575 673 674 808 948 956 1025 1028 1035 1037 1222 1283 1355 1358 1387 1424 1424 1431 1448 1549 1572 1573 1577 1580 1600 3032 3032 3106 3107 3154 3154 3214 3750 3751 3752 3753 3827 3827 3828 3830", "B3LYP-D4_atoms_Å": "Zn 0.000 0.000 0.000; C 2.898 -0.840 3.101; C 2.283 -0.745 1.727; O 1.109 -0.237 1.680; C 3.017 -1.207 0.616; C 2.604 -1.203 -0.732; C 3.540 -1.742 -1.784; O 1.478 -0.773 -1.159; H 2.940 0.166 3.550; H 3.906 -1.274 3.084; H 2.248 -1.455 3.746; H 4.007 -1.611 0.821; H 3.736 -0.956 -2.532; H 3.048 -2.575 -2.313; H 4.493 -2.090 -1.365; O -0.957 -1.941 0.274; O -1.665 0.853 1.073; O 0.663 2.072 -0.232; O -1.209 0.215 -1.762; H 0.605 2.395 -1.146; H -1.986 0.293 1.798; H -1.910 -1.961 0.092; H -0.699 0.197 -2.588; H -1.733 1.032 -1.800; H -0.864 -2.281 1.179; H -1.451 1.706 1.485; H 1.596 2.181 0.014", "its_clusters_with_outer_waters": [{"hydrogen_bonds_given_to_the_outer_waters": 8, "hydrogen_bonds_taken_from_them": 5, "ωB97M-V_charge_on_them_e": 0.23, "B3LYP-D4_bonds_to_the_centre_Å": {"carbonyl O of C₅H₇O₂": [2.072, 2.08], "H₂O": [2.124, 2.135, 2.17, 2.185]}, "ωB97M-V_chemical_potential_less_that_with_no_outer_waters_kJ_per_mol": -13.2}], "the_first_cluster's_B3LYP-D4_atoms_Å": "Zn 0.000 0.000 0.000; C 3.106 -1.281 2.794; C 2.430 -0.961 1.486; O 1.309 -0.355 1.567; C 3.077 -1.317 0.281; C 2.617 -1.090 -1.033; C 3.480 -1.505 -2.196; O 1.506 -0.535 -1.331; H 3.360 -0.338 3.307; H 4.019 -1.874 2.662; H 2.401 -1.822 3.444; H 4.036 -1.824 0.379; H 3.719 -0.614 -2.800; H 2.909 -2.190 -2.844; H 4.412 -1.990 -1.880; O -0.613 -2.041 0.129; O -1.529 0.735 1.278; O 0.699 2.064 -0.151; O -1.348 0.225 -1.686; H 0.516 2.493 -1.027; H -1.871 0.103 1.976; H -1.477 -2.222 -0.300; H -0.855 0.425 -2.514; H -2.013 0.935 -1.536; H -0.658 -2.428 1.041; H -1.220 1.540 1.754; H 1.686 2.058 -0.062; O 3.417 2.001 0.099; H 3.719 2.438 0.911; H 3.658 1.066 0.220; O 0.739 1.113 3.845; H 0.398 1.916 3.400; H 0.934 0.506 3.091; O 0.332 3.152 -2.612; H 0.422 2.308 -3.113; H -0.573 3.452 -2.785; O -5.091 -0.982 2.536; H -5.533 -1.834 2.668; H -5.072 -0.847 1.552; O -2.442 -0.916 3.142; H -2.234 -0.485 4.008; H -3.426 -0.963 3.035; O -0.331 3.066 2.141; H 0.091 2.931 1.257; H -0.786 3.920 2.110; O 0.594 0.590 -3.572; H 1.100 0.084 -2.884; H 0.746 0.152 -4.421; O -1.368 0.251 5.350; H -0.587 0.580 4.832; H -1.786 1.048 5.710; O -4.983 -0.527 -0.156; H -4.558 0.349 -0.282; H -4.352 -1.145 -0.588; O -3.326 1.714 -0.523; H -3.497 2.664 -0.443; H -2.754 1.471 0.246; O -0.748 -2.954 2.668; H -1.436 -2.290 2.931; H -1.169 -3.820 2.778; O -2.939 -2.001 -1.377; H -2.428 -1.231 -1.722; H -3.076 -2.592 -2.133"}], "run_times": ["a search by a learned potential (OrbMol-v2, with a cheap continuum), with single points by B3LYP-D4 in C-PCM water in PySCF, 3 runs (3 to 22 atoms): 18 to 226 s each on 8 vCPUs (AMD EPYC).", "relaxation of the likeliest forms by B3LYP-D4 in C-PCM water, in PySCF, 5 runs (19 to 30 atoms): 129 to 1,023 s each on 8 vCPUs (AMD EPYC, Intel Xeon).", "a search by a learned potential (OrbMol-v2, with a cheap continuum), with single points and forces by B3LYP-D4 in C-PCM water in PySCF (19 atoms): 164 s on 8 vCPUs (AMD EPYC).", "relaxation of the likeliest forms by B3LYP-D4 in C-PCM water, in PySCF, 2 runs (3 to 14 atoms): 17 to 129 s each on 4 vCPUs (AMD EPYC).", "vibrations by B3LYP-D4 in C-PCM water, in PySCF, 2 runs (3 to 14 atoms): 5 to 218 s each on 4 vCPUs (AMD EPYC).", "def2-TZVPD single points in PySCF, in four functionals in SMD water, and in ωB97M-V also in C-PCM and a vacuum, 11 runs (3 to 27 atoms): 11 to 931 s each on 4 vCPUs (AMD EPYC, Intel Xeon).", "vibrations by B3LYP-D4 in C-PCM water, in PySCF, 5 runs (16 to 27 atoms): 155 to 1,128 s each on 16 vCPUs (AMD EPYC).", "a search of outer waters by a learned potential (OrbMol-v2, with a cheap continuum), 7 runs (50 to 63 atoms): 774 to 1,464 s each on 32 vCPUs (AMD EPYC).", "relaxation with outer waters by B3LYP-D4 in C-PCM water, in PySCF, 7 runs (50 to 63 atoms): 524 to 999 s each on 16 vCPUs (AMD EPYC, Intel Xeon).", "vibrations with outer waters by B3LYP-D4 in C-PCM water, in PySCF, 15 runs (50 to 63 atoms): 952 to 2,914 s each on 32 vCPUs (AMD EPYC, Intel Xeon).", "def2-TZVPD single points in PySCF, in three functionals in SMD water, 6 runs (50 to 55 atoms): 1,024 to 1,275 s each on 16 vCPUs (AMD EPYC, Intel Xeon).", "a search by a learned potential (OrbMol-v2, with a cheap continuum), with single points by B3LYP-D4 in C-PCM water in PySCF (30 atoms): 404 s on 16 vCPUs (AMD EPYC).", "a search by a learned potential (OrbMol-v2, with a cheap continuum), with single points and forces by B3LYP-D4 in C-PCM water in PySCF, 2 runs (30 atoms): 518 to 625 s each on 16 vCPUs (AMD EPYC, Intel Xeon).", "def2-TZVPD single points in PySCF, in four functionals in SMD water, and in ωB97M-V also in C-PCM and a vacuum (30 atoms): 1,062 s on 8 vCPUs (Intel Xeon).", "def2-TZVPD single points in PySCF, in three functionals in SMD water (63 atoms): 1,085 s on 32 vCPUs (AMD EPYC)."]}